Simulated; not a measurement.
{"material": "amorphous SiO₂/largely crystalline HfO₂ with an oxide layer of 75% Y and 25% P", "family": "dipole layers between amorphous silica and largely crystalline hafnia", "design": {"dopant": "P", "codopant": "Y", "share": 75}, "added_cations_1e14_per_cm2": {"P": 1.81, "Y": 5.44}, "method": "Learned potentials made this structure. NEP89 quenched the two films, and PET-MAD relaxed them, and then, with every mass set to 25 u, melted the middle of the stack at 5000 K, held it at 3200 K for 4.5 ps, cooled it to 1400 K in 9 ps and then to 100 K, and relaxed it. r²SCAN at 500 eV (PAW, Γ point, dipole correction) then relaxed it for up to 12 steps, towards 0.12 eV/Å. Atoms tagged 0 stayed where the potentials put them, and those tagged 2 moved as one body. The undoped stacks' and crystalline oxides' values were calculated beforehand in the DFT code, with the same PAW files. A threshold shift is the vacuum step of a blank, which is the same stack with a layer of HfO₂, less this stack's. In trials with P alone, no chain of bonds joined the silica to the hafnia in 3 of 16 cells. The shift of such a cell is that of two separate faces with the oxide between them, and not of a bonded gate stack.", "check_against_measurements": "This method missed its check: for six elements, differences between mean shifts were 0.32 V off, where 0.25 was allowed and predicting no change gives 0.44. That supports a large change's direction, and not its size. The other quantities are unchecked. No measured shift was compared for P. Measured with Y alone, in other stacks: −0.14 V for 0.1 nm of its oxide, and −0.22 V for 0.7 nm (Zheng et al., IEEE Transactions on Electron Devices, 2022).", "limits": "There is no silicon channel, gate metal or fixed charge, and the layer was put at the interface by hand. The potentials have no explicit long-range electrostatics. PET-MAD's energies favour large dipoles more than r²SCAN's do, so it probably exaggerates differences between layers. The slab's free faces can set its gap. The melt's height is fixed by an assumed volume for each oxide, which the added thickness mostly repeats.", "note": "This is one small glass. Its step scatters from glass to glass by 0.6 to 1.2 V, depending on the layer, so only the mean of many is a prediction. A state's shares are as the DFT code divides it among the atoms, and another division would give other shares.", "zero_of_the_shifts": "The blank only adds HfO₂ to HfO₂, which should shift nothing, yet its vacuum step lies 0.26 ± 0.05 V from that of the stack with no layer, for an unknown cause. So the zero of these shifts is unsure by about that much, and those from the blank were mostly more negative than the measured ones.", "threshold_shift_of_all_cells_V": {"mean": -0.339, "standard_error": 0.076, "cells": 128, "mean_from_the_stack_with_no_layer": -0.074}, "r2SCAN": {"vacuum_step_hafnia_less_silica_eV": -2.05, "slab_gap_eV": 3.353, "highest_filled_state_shares": {"Si": 0.01, "O": 0.95, "Hf": 0.01, "Y": 0.03, "P": 0.0}, "lowest_empty_state_shares": {"Si": 0.0, "O": 0.4, "Hf": 0.6, "Y": 0.0, "P": 0.0}, "threshold_shift_V": 0.506, "largest_force_left_eV_per_angstrom": 0.083, "dopants": {"P": {"effective_coordination_number": 3.97, "oxygen_bond_angstrom": 1.534, "share_of_its_oxygens_on_Si": 0.12, "share_of_its_oxygens_on_Hf": 0.62}, "Y": {"effective_coordination_number": 5.02, "oxygen_bond_angstrom": 2.248, "share_of_its_oxygens_on_Si": 0.35, "share_of_its_oxygens_on_Hf": 0.52}}, "Si_O_Si_bridges": 44, "oxygens_on_one_Si": 8, "O_O_bonds": 0}, "structure_from_the_learned_potentials": {"cell_angstrom": [10.5, 10.5, 29.0], "elements": "Si O Si Si Si O O O O Si O O Si O O O O O Si O O Si O O Si Si O Si O Si O O O O Si O O Si O Si O O O Si Si O Si Si Si O Si O O O Si O O O O O O O O Si O O O O O Si O O Hf O Hf O O O O O O Hf O O O Hf Hf O Hf O O Hf Hf Hf O O Hf O Hf O O Hf Hf Hf O Hf O O O Hf O O Hf Hf Hf O O O O O O Hf O O Hf O O O O O O O O O O Hf O O Hf Hf O O O O O O O Y P O Y O O O O Y O O Y O O Y Y O P O", "tags": "0000100111000100000111001101100111011011100001101100001110011011110010002212121222122121222221112111211221222211221221211221112222211111121111111111111111111111111111", "positions_angstrom": [[8.664, 9.329, 6.024], [10.185, 8.838, 5.963], [7.684, 6.596, 5.877], [7.259, 2.282, 8.303], [6.646, 9.009, 10.919], [2.057, 10.131, 5.945], [5.978, 1.662, 7.509], [2.518, 5.32, 10.783], [4.164, 6.839, 12.101], [2.827, 2.39, 8.868], [9.453, 3.037, 5.03], [3.985, 9.291, 7.42], [4.941, 5.082, 6.05], [10.022, 2.493, 13.975], [10.035, 4.465, 7.279], [1.264, 8.725, 8.009], [8.048, 9.364, 7.544], [1.68, 3.224, 8.076], [7.469, 8.053, 8.344], [3.604, 0.337, 12.266], [3.583, 7.42, 9.468], [2.336, 0.672, 11.32], [6.226, 5.941, 5.534], [8.746, 0.332, 5.414], [5.279, 4.37, 8.964], [3.831, 6.282, 10.673], [8.416, 2.32, 7.188], [8.796, 0.599, 10.464], [4.204, 3.177, 9.029], [5.539, 1.998, 5.964], [4.389, 0.881, 5.693], [0.279, 6.108, 12.111], [0.357, 8.012, 10.463], [7.794, 1.353, 9.468], [3.386, 0.126, 6.735], [9.979, 10.307, 9.632], [0.302, 4.914, 9.669], [2.026, 5.938, 5.898], [7.73, 10.215, 11.353], [4.118, 0.516, 13.834], [6.77, 3.718, 8.887], [6.88, 1.986, 5.041], [7.811, 8.13, 5.276], [4.512, 8.522, 8.722], [0.859, 4.606, 8.193], [9.417, 1.704, 11.464], [0.038, 2.277, 12.492], [1.22, 8.806, 6.387], [0.972, 5.004, 11.149], [5.096, 5.348, 10.212], [9.922, 4.499, 5.65], [8.8, 5.603, 5.255], [1.813, 5.718, 7.499], [5.887, 7.891, 8.203], [0.398, 7.738, 12.092], [0.766, 3.586, 11.898], [5.672, 0.301, 13.912], [4.932, 5.23, 7.654], [3.539, 5.602, 5.432], [2.437, 1.98, 10.386], [1.142, 0.977, 12.452], [0.9, 5.006, 5.134], [5.279, 9.368, 10.042], [0.759, 9.249, 9.519], [7.675, 8.138, 9.942], [9.796, 8.59, 12.971], [4.967, 3.49, 5.74], [1.839, 7.519, 5.645], [2.011, 9.981, 10.273], [8.409, 1.913, 5.617], [7.998, 6.759, 7.492], [3.024, 1.074, 7.978], [6.217, 5.265, 22.444], [7.328, 3.515, 22.153], [4.761, 0.164, 19.717], [10.05, 0.013, 21.956], [3.21, 1.998, 16.813], [7.659, 1.766, 23.967], [8.765, 5.226, 20.02], [4.85, 1.763, 23.919], [10.049, 3.508, 21.952], [3.552, 0.012, 23.542], [0.588, 8.784, 20.287], [2.08, 0.012, 22.15], [7.33, 0.017, 22.154], [4.685, 6.925, 19.854], [0.965, 1.762, 22.433], [5.788, 6.799, 18.141], [0.967, 8.762, 22.435], [2.408, 8.764, 23.965], [2.408, 1.765, 23.959], [8.805, 3.513, 23.54], [0.967, 5.261, 22.434], [7.274, 1.896, 18.487], [6.19, 0.154, 18.253], [9.621, 10.466, 15.245], [6.218, 8.767, 22.442], [3.776, 4.586, 18.029], [9.976, 3.506, 19.745], [8.5, 8.693, 20.056], [4.801, 0.015, 21.959], [9.76, 7.043, 19.843], [10.016, 7.208, 16.47], [8.804, 0.015, 23.542], [7.661, 5.264, 23.97], [4.903, 5.431, 16.541], [10.102, 1.764, 23.912], [4.851, 5.264, 23.918], [2.079, 7.012, 22.152], [6.214, 1.766, 22.443], [6.114, 3.51, 18.363], [0.724, 5.236, 20.353], [3.553, 7.012, 23.544], [3.55, 3.512, 23.542], [2.028, 1.61, 18.476], [10.048, 7.012, 21.952], [4.851, 8.762, 23.915], [3.415, 5.276, 20.363], [2.408, 5.262, 23.964], [1.08, 3.589, 18.372], [3.508, 2.03, 19.733], [8.807, 7.013, 23.543], [7.661, 8.769, 23.969], [0.747, 1.589, 20.112], [4.674, 3.68, 19.826], [6.04, 5.31, 20.237], [4.8, 7.013, 21.959], [10.103, 5.261, 23.909], [4.8, 3.513, 21.96], [2.08, 3.514, 22.147], [10.103, 8.758, 23.911], [0.378, 1.237, 17.025], [3.145, 7.258, 18.61], [5.396, 8.799, 20.21], [5.998, 8.624, 15.423], [9.695, 10.207, 19.96], [8.741, 1.635, 19.787], [7.329, 7.016, 22.159], [7.397, 5.244, 18.417], [2.064, 5.464, 18.831], [8.746, 3.622, 18.072], [3.111, 10.297, 18.497], [9.397, 9.892, 17.794], [8.55, 6.941, 18.057], [8.514, 8.21, 15.696], [3.383, 1.912, 14.312], [5.986, 1.8, 20.281], [4.484, 8.031, 13.748], [9.575, 0.457, 16.677], [1.783, 8.254, 12.784], [10.224, 3.46, 15.896], [8.357, 1.402, 16.751], [1.09, 8.453, 16.005], [0.554, 6.738, 18.259], [10.106, 5.506, 15.664], [7.045, 8.534, 17.28], [3.275, 9.833, 14.688], [6.366, 8.421, 12.405], [7.581, 9.401, 13.997], [4.398, 3.8, 15.461], [1.875, 3.581, 15.436], [3.035, 8.624, 16.832], [0.959, 9.679, 14.128], [3.905, 6.905, 15.668], [3.193, 2.862, 15.539], [6.839, 5.24, 16.456]]}, "structure_after_r2SCAN": {"cell_angstrom": [10.5, 10.5, 29.0], "elements": "Si O Si Si Si O O O O Si O O Si O O O O O Si O O Si O O Si Si O Si O Si O O O O Si O O Si O Si O O O Si Si O Si Si Si O Si O O O Si O O O O O O O O Si O O O O O Si O O Hf O Hf O O O O O O Hf O O O Hf Hf O Hf O O Hf Hf Hf O O Hf O Hf O O Hf Hf Hf O Hf O O O Hf O O Hf Hf Hf O O O O O O Hf O O Hf O O O O O O O O O O Hf O O Hf Hf O O O O O O O Y P O Y O O O O Y O O Y O O Y Y O P O", "tags": "0000100111000100000111001101100111011011100001101100001110011011110010002212121222122121222221112111211221222211221221211221112222211111121111111111111111111111111111", "positions_angstrom": [[8.664, 9.329, 6.024], [10.185, 8.838, 5.963], [7.684, 6.596, 5.877], [7.259, 2.282, 8.303], [6.612, 9.08, 10.885], [2.057, 10.131, 5.945], [5.978, 1.662, 7.509], [2.611, 5.155, 10.528], [4.095, 6.627, 12.053], [2.868, 2.423, 8.817], [9.453, 3.037, 5.03], [3.985, 9.291, 7.42], [4.941, 5.082, 6.05], [10.067, 2.581, 13.836], [10.035, 4.465, 7.279], [1.264, 8.725, 8.009], [8.048, 9.364, 7.544], [1.68, 3.224, 8.076], [7.469, 8.053, 8.344], [3.653, 0.372, 12.074], [3.61, 7.402, 9.467], [2.348, 0.711, 11.183], [6.226, 5.941, 5.534], [8.746, 0.332, 5.414], [5.337, 4.358, 8.931], [3.873, 6.18, 10.569], [8.416, 2.32, 7.188], [8.782, 0.6, 10.436], [4.266, 3.164, 8.984], [5.539, 1.998, 5.964], [4.389, 0.881, 5.693], [0.622, 6.108, 12.104], [0.419, 7.995, 10.432], [7.747, 1.296, 9.441], [3.386, 0.126, 6.735], [9.96, 10.28, 9.636], [0.273, 4.978, 9.645], [2.026, 5.938, 5.898], [7.728, 10.237, 11.371], [4.037, 0.802, 13.626], [6.83, 3.731, 8.866], [6.88, 1.986, 5.041], [7.811, 8.13, 5.276], [4.512, 8.522, 8.722], [0.859, 4.606, 8.193], [9.396, 1.756, 11.373], [0.054, 2.316, 12.359], [1.22, 8.806, 6.387], [1.086, 4.985, 11.048], [5.212, 5.348, 10.172], [9.922, 4.499, 5.65], [8.8, 5.603, 5.255], [1.813, 5.718, 7.499], [5.887, 7.891, 8.203], [0.589, 7.728, 12.045], [0.824, 3.576, 11.762], [5.596, 0.774, 13.804], [4.932, 5.23, 7.654], [3.539, 5.602, 5.432], [2.458, 2.046, 10.327], [1.135, 1.004, 12.284], [0.9, 5.006, 5.134], [5.254, 9.421, 9.997], [0.753, 9.249, 9.489], [7.639, 8.167, 9.954], [10.001, 8.475, 12.981], [4.967, 3.49, 5.74], [1.839, 7.519, 5.645], [2.022, 10.011, 10.167], [8.409, 1.913, 5.617], [7.998, 6.759, 7.492], [3.024, 1.074, 7.978], [6.148, 5.538, 21.981], [7.26, 3.788, 21.69], [4.693, 0.472, 19.287], [9.981, 0.286, 21.493], [3.085, 2.295, 16.341], [7.591, 2.039, 23.504], [8.707, 5.461, 19.574], [4.782, 2.035, 23.456], [9.98, 3.781, 21.489], [3.484, 0.285, 23.08], [0.508, 9.048, 19.829], [2.012, 0.284, 21.688], [7.262, 0.29, 21.691], [4.596, 7.168, 19.403], [0.896, 2.035, 21.97], [5.707, 6.98, 17.714], [0.898, 9.035, 21.972], [2.34, 9.036, 23.502], [2.339, 2.038, 23.496], [8.736, 3.785, 23.078], [0.898, 5.534, 21.971], [7.22, 2.193, 18.056], [6.138, 0.476, 17.881], [9.492, 10.628, 14.862], [6.149, 9.039, 21.979], [3.718, 4.863, 17.566], [9.928, 3.772, 19.287], [8.404, 8.98, 19.592], [4.732, 0.288, 21.497], [9.702, 7.29, 19.389], [9.895, 7.565, 16.045], [8.735, 0.288, 23.08], [7.593, 5.536, 23.507], [4.888, 5.649, 16.066], [10.034, 2.036, 23.449], [4.782, 5.537, 23.455], [2.01, 7.285, 21.689], [6.146, 2.038, 21.98], [6.05, 3.789, 17.904], [0.674, 5.511, 19.888], [3.485, 7.284, 23.081], [3.482, 3.785, 23.08], [1.973, 1.857, 18.01], [9.979, 7.284, 21.489], [4.782, 9.035, 23.452], [3.33, 5.534, 19.902], [2.339, 5.535, 23.501], [0.997, 3.864, 17.873], [3.441, 2.321, 19.259], [8.738, 7.286, 23.08], [7.592, 9.042, 23.506], [0.696, 1.878, 19.656], [4.605, 3.962, 19.36], [5.972, 5.567, 19.807], [4.731, 7.286, 21.496], [10.034, 5.534, 23.446], [4.731, 3.786, 21.497], [2.011, 3.787, 21.684], [10.034, 9.031, 23.448], [0.283, 1.499, 16.575], [3.064, 7.537, 18.187], [5.339, 9.061, 19.681], [5.572, 9.112, 15.538], [9.621, 10.473, 19.508], [8.678, 1.914, 19.36], [7.26, 7.289, 21.696], [7.35, 5.506, 17.95], [1.999, 5.75, 18.344], [8.703, 3.866, 17.614], [3.076, 10.588, 18.072], [9.327, 10.179, 17.394], [8.47, 7.212, 17.681], [8.207, 8.501, 15.472], [3.218, 2.213, 13.857], [5.916, 2.114, 19.846], [4.112, 8.194, 13.316], [9.477, 0.723, 16.25], [1.971, 8.411, 12.619], [10.219, 3.823, 15.591], [8.241, 1.632, 16.31], [1.098, 8.701, 15.755], [0.439, 6.966, 17.8], [10.007, 5.857, 15.274], [6.922, 8.852, 17.198], [3.169, 10.175, 14.474], [6.166, 8.6, 12.372], [7.183, 9.753, 13.998], [4.387, 4.016, 15.002], [1.854, 4.001, 15.005], [3.25, 8.932, 16.412], [0.91, 9.866, 13.944], [3.832, 7.079, 15.228], [3.111, 3.184, 15.08], [6.831, 5.488, 16.003]]}, "run_times": ["melt and quench of 2 cells with the learned potential PET-MAD, 64 runs (166 atoms): 2,109 to 5,119 s each on 4 vCPUs (AMD EPYC, Intel Xeon).", "r²SCAN relaxation, 128 runs (166 atoms): 110 to 1,414 s each on 16 vCPUs (AMD EPYC, Intel Xeon).", "HSE06 single point, 4 runs (166 atoms): 738 to 1,141 s each on 16 vCPUs (Intel Xeon)."]}